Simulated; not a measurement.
{"material": "amorphous Ni₆₄Zr₂₀Ta₁₆", "family": "amorphous metals", "design": {"base": "Ni", "second": "Ta", "second_percent": 16, "third": "Zr", "third_percent": 20, "fourth": null, "fourth_percent": 0}, "nominal_atomic_percent": {"Ni": 64.0, "Ta": 16.0, "Zr": 20.0}, "method": "One cell of this glass, which learned potentials quenched from the melt and DFT then relaxed. One cell's values scatter about the glass's. So fast a quench leaves more disorder than a real glass has, and the composition may really crystallise or unmix. VASP then calculated the cells in r²SCAN at one k-point, without spin. A cell counts as relaxed if no force is over 0.15 eV/Å. For the moduli, our DFT code relaxed the atoms of this cell further, to a tolerance of 0.01 eV/Å, in r²SCAN at one k-point, at VASP's volume and with spin treated as in VASP. Atoms moved by up to 0.31 Å, so the moduli are of a slightly different structure from the other values'. Our DFT code then relaxed the atoms again under each of six strains, at ±1%. A cell gives no moduli if an atom then moves by over 0.15 Å. One k-point is coarse for a metal, so a finer mesh could move the moduli either way. The moduli are Voigt's averages, an upper bound. Neighbours are counted within the mean of their solid-angle shells, and their means are over the atoms. The mean bond length averages each kind of bond's median. The formation energy is from the elements' crystals and molecules, whose runs had their own cutoff and k-meshes, with no correction.", "check_against_measurements": {"summary": "Against measurements on amorphous metals, this method's mean error, and its root-mean-square error in a change, were: density 3% high and 9% (31 cases); Young's modulus 9% low and 17% (58 cases, and 2 with no value). Over amorphous materials of all sorts, they were 1% high and 2% for 50 bond lengths, and 1% high and 13% for 53 coordination numbers. No formation energy or thermal conductivity was compared. Magnetisations were compared almost only for alloys rich in Fe, Co and Ni. The spins start parallel, so a dilute alloy can keep a moment here and really be no ferromagnet, as Co₄₅Y₅₅ did, with 0.12 T. Moduli for which DFT relaxed the atoms under strain, as here, weren't compared with measurements. In those that were, a learned potential proposed how the atoms shift, which relaxes them less fully, and so gives stiffer values. So this record's method is probably further below measured moduli, on average, than that comparison shows.", "properties": {"density": {"bar": "missed, with an error in a change of 9%, against a bar of 5.5% and 80% for predicting no change", "least_change_taken_as_resolved": "10%"}, "Young's modulus": {"bar": "unchecked", "least_change_taken_as_resolved": "22%"}}}, "atoms_in_the_cell": {"Ni": 64, "Ta": 16, "Zr": 20}, "density_g_per_cm3": 10.078, "youngs_modulus_gpa": 127.019, "mean_coordination": 11.86, "mean_bond_length_angstrom": 2.684, "formation_energy_ev_per_atom": -0.26, "bulk_modulus_gpa": 181.498, "shear_modulus_gpa": 45.91, "failures": [], "structure_from_the_learned_potential": {"cubic_cell_side_angstrom": 11.206, "positions_angstrom": {"Ni": [[10.005, 7.514, 4.449], [5.391, 8.054, 6.373], [0.679, 7.509, 8.134], [4.284, 10.188, 10.788], [0.121, 4.582, 10.993], [7.288, 4.342, 1.688], [4.502, 4.176, 4.784], [3.102, 1.069, 8.727], [9.813, 7.528, 6.929], [10.15, 1.045, 2.356], [2.918, 7.977, 6.954], [4.143, 0.535, 6.323], [9.339, 9.729, 5.948], [6.412, 8.284, 1.669], [9.093, 10.59, 9.291], [2.101, 9.213, 0.691], [2.308, 7.16, 1.925], [5.871, 8.366, 3.999], [8.091, 6.422, 9.495], [9.03, 4.362, 3.382], [6.72, 4.082, 3.981], [7.082, 2.121, 0.596], [6.174, 8.454, 10.378], [1.479, 3.177, 9.699], [9.948, 8.026, 9.326], [6.864, 6.309, 0.409], [7.72, 7.927, 5.487], [0.61, 10.829, 1.706], [10.942, 2.907, 3.583], [9.387, 5.934, 0.534], [10.925, 9.741, 8.034], [11.085, 0.231, 6.362], [3.604, 1.724, 4.314], [1.951, 1.699, 6.546], [10.901, 5.109, 4.788], [1.204, 6.943, 4.004], [6.385, 3.929, 6.388], [10.562, 10.128, 3.73], [9.567, 3.277, 1.143], [2.154, 10.57, 6.99], [5.439, 3.93, 0.077], [3.155, 2.304, 0.122], [4.153, 8.965, 2.285], [1.967, 4.002, 7.501], [6.173, 3.589, 8.698], [9.188, 10.115, 1.606], [2.828, 5.188, 3.162], [5.443, 11.135, 3.496], [1.947, 0.227, 10.788], [6.08, 6.14, 5.039], [6.358, 10.417, 5.967], [6.078, 1.236, 7.641], [7.829, 1.744, 9.332], [10.129, 2.804, 9.799], [6.805, 10.728, 9.753], [6.684, 6.206, 7.526], [2.194, 2.816, 2.467], [8.506, 3.607, 7.843], [3.553, 6.84, 4.775], [9.579, 0.926, 4.677], [4.557, 7.668, 8.66], [1.838, 9.339, 3.207], [8.353, 2.868, 5.313], [3.777, 3.771, 9.321]], "Ta": [[8.519, 8.268, 0.09], [11.006, 9.861, 10.783], [8.001, 4.083, 10.445], [1.345, 6.027, 6.331], [5.468, 5.75, 9.709], [0.681, 7.087, 10.985], [3.899, 7.648, 0.022], [4.139, 2.845, 7.042], [4.326, 5.734, 6.863], [6.104, 1.726, 5.08], [8.002, 2.054, 2.877], [2.049, 3.642, 4.824], [9.133, 0.877, 0.062], [10.992, 8.28, 2.135], [2.485, 6.019, 9.081], [0.623, 2.124, 0.715]], "Zr": [[4.95, 2.813, 2.356], [8.512, 0.753, 7.047], [3.225, 0.185, 1.875], [5.224, 1.563, 10.125], [8.583, 5.471, 5.888], [7.902, 10.104, 3.885], [2.18, 9.249, 9.183], [1.136, 0.732, 4.209], [0.155, 5.153, 2.302], [10.765, 2.985, 6.385], [5.094, 6.146, 2.539], [4.86, 10.126, 8.11], [8.167, 6.734, 2.878], [10.43, 5.343, 8.701], [0.664, 8.911, 5.682], [6.422, 10.723, 1.137], [3.772, 9.594, 4.905], [7.641, 8.656, 8.009], [0.414, 0.945, 8.785], [2.815, 4.782, 0.538]]}}, "structure_relaxed_by_dft": {"cubic_cell_side_angstrom": 11.178, "positions_angstrom": {"Ni": [[9.959, 7.452, 4.446], [5.336, 8.12, 6.25], [0.684, 7.481, 8.133], [4.339, 10.084, 10.879], [0.105, 4.495, 10.985], [7.232, 4.355, 1.71], [4.556, 4.079, 4.775], [3.099, 1.1, 8.707], [9.759, 7.517, 6.944], [10.061, 0.979, 2.371], [2.859, 8.02, 6.864], [4.13, 0.586, 6.422], [9.299, 9.758, 5.986], [6.283, 8.241, 1.531], [9.118, 10.542, 9.213], [2.152, 9.18, 0.717], [2.355, 7.128, 1.918], [5.862, 8.425, 3.901], [8.047, 6.346, 9.277], [8.999, 4.44, 3.359], [6.734, 4.103, 4.021], [7.09, 2.124, 0.644], [6.127, 8.377, 10.184], [1.466, 3.121, 9.693], [9.932, 7.905, 9.357], [6.849, 6.294, 0.294], [7.662, 7.959, 5.437], [0.604, 10.761, 1.688], [10.834, 2.856, 3.615], [9.461, 6.119, 0.317], [10.918, 9.66, 8.022], [11.069, 0.221, 6.396], [3.581, 1.679, 4.338], [1.937, 1.702, 6.527], [10.819, 5.015, 4.8], [1.126, 6.845, 3.919], [6.385, 3.955, 6.482], [10.565, 10.062, 3.734], [9.519, 3.223, 1.154], [2.146, 10.549, 6.988], [5.416, 3.941, 0.086], [3.15, 2.308, 0.167], [4.128, 8.915, 2.292], [1.914, 3.982, 7.516], [6.187, 3.428, 8.795], [9.193, 9.987, 1.652], [2.847, 5.156, 3.159], [5.49, 0.024, 3.513], [2.026, 0.209, 10.768], [6.041, 6.195, 4.917], [6.349, 10.416, 5.994], [6.062, 1.207, 7.684], [7.814, 1.702, 9.353], [10.072, 2.725, 9.762], [6.862, 10.693, 9.846], [6.556, 6.319, 7.382], [2.179, 2.81, 2.499], [8.487, 3.634, 7.892], [3.429, 7.146, 4.546], [9.523, 0.879, 4.728], [4.554, 7.603, 8.479], [1.843, 9.283, 3.218], [8.414, 2.934, 5.342], [3.767, 3.723, 9.323]], "Ta": [[8.387, 8.361, 11.167], [11.029, 9.768, 10.72], [8.01, 4.122, 10.476], [1.28, 6.0, 6.312], [5.453, 5.667, 9.543], [0.783, 7.036, 10.954], [3.933, 7.564, 11.153], [4.138, 2.906, 7.032], [4.188, 5.796, 6.62], [6.093, 1.765, 5.137], [7.999, 2.124, 2.941], [2.051, 3.671, 4.86], [9.11, 0.77, 0.083], [10.974, 8.226, 2.11], [2.55, 6.016, 9.011], [0.606, 2.037, 0.778]], "Zr": [[4.928, 2.788, 2.375], [8.489, 0.805, 7.06], [3.218, 0.163, 1.917], [5.165, 1.476, 10.198], [8.539, 5.515, 5.915], [7.92, 10.106, 3.898], [2.234, 9.196, 9.174], [1.113, 0.76, 4.187], [0.125, 5.076, 2.282], [10.766, 2.959, 6.457], [5.099, 6.089, 2.491], [4.868, 10.088, 8.171], [8.152, 6.785, 2.785], [10.462, 5.288, 8.718], [0.665, 8.876, 5.634], [6.413, 10.731, 1.227], [3.767, 9.747, 4.921], [7.648, 8.724, 7.94], [0.45, 0.904, 8.82], [2.797, 4.748, 0.541]]}}, "run_times": ["tight r²SCAN relaxation in our DFT code, 6 runs (100 atoms): 40 to 126 s each on 16 vCPUs (AMD EPYC).", "r²SCAN relaxations in our DFT code at a strain of each sign, 32 runs (100 atoms): 60 to 229 s each on 16 vCPUs (AMD EPYC, Intel Xeon)."]}